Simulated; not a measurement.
{"fragment": "Al(N(CH3)2)", "formula": "AlC2H6N", "face": "RuAl(110)", "about": "Part of a network of reactions for the thermal atomic layer deposition of RuAl on itself. The slab was cut from the crystal at rev-vdW-DF2's lattice (a = 2.993 Å), and is 6.3 Å thick, with its lowest 50% of atoms held and Al and Ru outermost. In rev-vdW-DF2 its surface energy is 42% above that of the lowest face that was tried, (100), at chemical potentials midway between those of the film's equilibria with its two neighbouring solids. In rev-vdW-DF2's tests of this slab with Cl, CO and an adatom, a finer k-mesh than the energies' moved an energy of adsorption by up to 0.007 eV (0.4%), a wider cell (where the site was the same) by 0.01 eV (0.6%), and more held layers by 0.05 eV (2.7%), where the percentages are of those energies' mean size. The clean slab has no moment in rev-vdW-DF2, but r²SCAN+rVV10 has a magnetic state that is 1 meV an atom lower, which isn't used.", "method": "Plane-wave PAW DFT. rev-vdW-DF2 made the structures and vibrations, from starts that learned potentials proposed, and r²SCAN+rVV10, optB88-vdW and RPBE are single points on those structures. optB88-vdW is close kin to rev-vdW-DF2, so their agreement shows little, and RPBE has no dispersion, so it binds large fragments too weakly. A star marks what is adsorbed. Each fragment is alone in its cell on a clean face, where a film that grows is crowded and rough. Energies are electronic, with no zero-point energy unless they say so. The slab is Al32Ru32, with its lowest 32 atoms held, in a cell of 1.01 nm² by 25 Å, with a dipole correction. Its k-mesh is 2×2 shifted for structures and 3×3 for energies, which are extrapolated from a Gaussian smearing of 0.2 eV. Each energy had a search for lower electronic states. rev-vdW-DF2's also tested for a magnet, and the other methods have spin only where it found one. Free molecules and solids were relaxed in rev-vdW-DF2 too, in cells and meshes of their own, and each method has one cutoff for them and the slab. Atoms count as bonded within 1.22 times the sum of their covalent radii plus 0.1 Å, and hollows of different stacking aren't told apart. Wavenumbers are with the slab held still, so by the reduced mass the stretch of a bond to one of its atoms is too low, by up to about half where that atom is much the lighter.", "search": "The learned potential PET-MAD relaxed 112 starts, which were made by docking it at random sites. It then tried 64 changes to the lowest. Another learned potential relaxed 144 more starts. DFT relaxed 5 of the proposed structures.", "known_errors": ["Against 9 binding energies of H, O and small molecules on Ru, Rh and Ir, derived from measurements, the mean absolute error was 0.33 eV (29% of the mean size) in rev-vdW-DF2, 0.49 (43%) in r²SCAN+rVV10, 0.33 (29%) in optB88-vdW and 0.29 (25%) in RPBE. In rev-vdW-DF2, all of them were too strong. RPBE's error is mostly that of NH₃ and two alkanes, which it binds too weakly or not at all. In rev-vdW-DF2, 7 differences between them of over 0.2 eV (0.61 on average) were 25% off, and 100% had the right sign. So rev-vdW-DF2 missed our pass mark (0.2 eV and 25%, with differences under 50% off and 85% right in sign). Trends between faces are barely tested. No measured case had a halogen, a precursor or a large ligand, or was on Mo or a compound.", "In all 26 whole reactions that were checked against tabulated enthalpies (of metal halides, carbonyls and RuO₄), all four methods put the way from the gaseous precursor to the film too far uphill, by a mean 1.6 to 1.9 eV a molecule (47% to 57% of the mean size). Their spread doesn't show this error, and how it's shared among the steps is unknown.", "A random 75 early fragments were searched again, about three times as hard and from another seed. In rev-vdW-DF2 that found a state over 0.1 eV lower (3% of a mean formation energy) in 6 of them, by at most 0.8 eV. The larger ones among them had had about 50 to 65 starts on PET-MAD, where later ones have 112."], "formation_energy_eV": {"reaction": "Al(solid) + 2 CH4(g) + NH3(g) → Al(N(CH3)2)* + 2.5 H2(g)", "rev-vdW-DF2": 0.02, "r²SCAN+rVV10": 0.16, "optB88-vdW": -0.12, "RPBE": 0.86, "range": "0.98 eV, 338% of their mean size (0.28 eV without RPBE)", "signs": "differ"}, "in_rev-vdW-DF2": {"bonded": "Al to 2 Al and 2 Ru", "bonds_to_the_slab_Å": {"Al1–Ru(s)": [2.47, 2.47], "Al1–Al(s)": [2.84, 2.84]}, "own_bonds_Å": {"Al1–N6": 1.79, "C2–N6": 1.45, "N6–C7": 1.45}, "bader_charge_e": 1.01, "bader_charges_e": {"Al1": 1.76, "C2": 0.35, "N6": -1.42, "C7": 0.35}, "work_function_eV": {"clean": 4.91, "with_it": 4.58}, "d_band_centre_of_the_bonded_atoms_when_clean_eV": -0.83, "largest_move_of_a_slab_atom_Å": 0.1, "wavenumbers_cm-1": "28 35 50 127 141 170 193 236 243 277 374 648 971 1054 1072 1117 1159 1257 1395 1419 1419 1427 1448 1468 2864 2870 2895 2905 2977 2978", "poses_and_their_eV_above_it_on_the_structures_mesh": [["Al to 2 Al and 2 Ru", 0.0], ["Al to 2 Al and 2 Ru", 0.16]], "structure_Å": "Al1 0.00 0.00 1.90; C2 0.70 0.99 4.48; H3 1.46 0.52 5.14; H4 0.00 1.55 5.14; H5 1.21 1.72 3.84; N6 0.00 0.00 3.69; C7 -0.69 -1.00 4.48; H8 0.01 -1.56 5.13; H9 -1.45 -0.53 5.14; H10 -1.20 -1.73 3.83; Al(s) -1.71 1.21 -0.02; Al(s) 1.70 -1.21 -0.02; Ru(s) -0.91 -1.29 0.01; Ru(s) 0.91 1.29 0.01"}, "run_times": ["a search for a fragment's poses with the learned potential PET-MAD (74 atoms): 401 s on 16 vCPUs (AMD EPYC).", "relaxations with a learned potential, and not DFT (74 atoms): 21 s on one shared H100.", "rev-vdW-DF2 relaxation of a slab, 6 runs (64 to 74 atoms): 22 to 519 s each on 16 vCPUs (AMD EPYC, Intel Xeon).", "rev-vdW-DF2 single point on a slab, with a search for lower electronic states, 3 runs (64 to 74 atoms): 15 to 615 s each on 16 vCPUs (AMD EPYC, Intel Xeon).", "r²SCAN+rVV10 single point on a slab, with a search for lower electronic states, 2 runs (64 to 74 atoms): 175 to 202 s each on 16 vCPUs (Intel Xeon).", "optB88-vdW single point on a slab, with a search for lower electronic states, 2 runs (64 to 74 atoms): 29 to 126 s each on 16 vCPUs (AMD EPYC, Intel Xeon).", "RPBE single point on a slab, with a search for lower electronic states, 2 runs (64 to 74 atoms): 24 to 52 s each on 16 vCPUs (AMD EPYC, Intel Xeon).", "rev-vdW-DF2 force constants of an adsorbate by finite differences in the DFT code, 2 runs (74 atoms): 273 to 343 s each on 16 vCPUs (AMD EPYC)."]}